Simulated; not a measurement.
{"material": "Fd-3m LaNi₂(111) on P6/mmm SrPd₅(10-10)", "family": "joints between two conductors", "design": {"substrate": "SrPd5", "film": "LaNi2", "fit": 1}, "method": "One abrupt interface between two stoichiometric slabs in vacuum, at 0 K, with the film strained to the substrate. Indices are on the axes of each space group's standard setting. Each crystal was relaxed beforehand in r²SCAN+rVV10 in VASP. The learned potential PET-MAD ranked its faces and endings, and with D3 chose the arrangement, and but for magnetic metals and some other magnets set the film's thinning and inner displacements and each slab's far face, which DFT holds as they are. r²SCAN+rVV10 in our DFT code (PAW, 480 eV, dipole correction) relaxed up to 6 Å on each side of the interface, and the same atoms of each slab alone, for up to three pairs of endings. The values are those of the pair with the highest work of separation less the cost of its two cuts, which is the potential's less what the bare slabs gain in DFT. That pair's bare film is then compared, by its shape, with a table, made once beforehand, of the substrates that this library's calculations relaxed for the same cut of its face. Here the most like of them lies clearly above the lowest in a cell that tiles this one, of those with no more paired anions. So the film is also started from that lowest slab, strained to fit, and relaxed and run in the same way as the search's. It ends 0.17 J/m² lower, so the work of separation, the film's bare levels and the contact potential are that film's.", "check_against_measurements": {"summary": "The works were compared with published values for 30 pairs. The 6 pairs of solid elements, whose values rest on estimated surface energies, were 0.27 J/m² off (root mean square), but the 24 of a metal on a carbide, nitride or boride, mostly measured as liquid drops and then raised by 28% (the median by which the solid metals' calculated surface energies exceed their liquids' measured surface tensions), were 1.3 J/m² too high on average, and their differences hardly beat predicting none (1.15 against 1.26 J/m²). The work functions of 41 faces, nearly all of elements, were 0.31 eV off, and 0.11 eV too low on average. Works between other compounds, and the distance, are unchecked. About a fifth of the library was added after this comparison: most of its magnets, ordered alloys and semimetals, every crystal of over 24 atoms, and those with Pr, Nd or a noble gas.", "properties": {"work of separation": {"bar": "missed, with an error in a change of 1.18 J/m², against a bar of 0.45 and 1.44 for predicting no change", "least_change_taken_as_resolved": "1.45 J/m²"}, "contact potential": {"bar": "missed, with an error in a change of 0.41 eV, against a bar of 0.30 and 0.82 for predicting no change", "least_change_taken_as_resolved": "0.45 eV"}}}, "warnings": ["Nothing tests how far the two crystals would react in time, or whether this interface could be grown. Other faces, endings or oxygen contents can give very different values."], "caution": "Some of these results are doubtful; see the notes after them.", "substrate": {"formula": "SrPd5", "space_group": "P6/mmm", "lattice_lengths_A": [5.387, 5.387, 4.39], "face": "(10-10)", "cells_in_the_ending": 1, "outer_planes_before_relaxing": "Pd, Pd₂ at 0.8 Å, Pd at 1.6 Å", "on_the_relaxed_bare_face": "each element's outermost atom lies at a depth of 0.0 Å for Pd and 2.9 Å for Sr", "bare_work_function_eV": 5.35}, "film": {"formula": "LaNi2", "space_group": "Fd-3m", "lattice_lengths_A": [7.277, 7.277, 7.277], "face": "(111)", "cells_in_the_ending": 1, "outer_planes_before_relaxing": "Ni, La at 0.5 Å, Ni₃ at 2.1 Å", "on_the_relaxed_bare_face": "each element's outermost atom lies at a depth of 0.0 Å for La and 0.7 Å for Ni", "note": "The lattice lengths are the unstrained crystal's, and the bare levels the strained film's.", "bare_work_function_eV": 3.11}, "fit": "2 cells of LaNi₂(111) on 2 of SrPd₅(10-10), with [10-1] along [1-210], in 47.3 Å² and 72 atoms; the film is strained by +4.7% and −1.5% in the plane and −1.6% along its normal", "values": {"work_of_separation_J_per_m2": null, "shortest_distance_across_A": 2.5, "contact_potential_eV": -2.24}, "standard_errors": {}, "definitions": {"work_of_separation_J_per_m2": "The energy to part the interface into two relaxed slabs, with the film still strained.", "shortest_distance_across_A": "The shortest distance between an atom of the substrate and one of the film.", "contact_potential_eV": "The film's work function less the substrate's, on the bare faces that join."}, "search": ["SrPd₅ ends, before relaxing and in one cell of its face, in Pd, Pd₂ at 0.8 Å, Pd at 1.6 Å", "LaNi₂ ends, before relaxing and in one cell of its face, in Ni, La at 0.5 Å, Ni₃ at 2.1 Å"], "other_endings": ["with LaNi₂ ending in La, Ni₃ at 1.6 Å, the search's own cells rank 0.26 J/m² behind in the same DFT, and that pair was taken no further"], "bonding": "shortest distance across 2.50 Å (Ni–Pd, the film's atom first); contacts within 1.17 times their covalent radii and 0.7 Å of both atoms' shortest: Ni–Pd 29.6 per nm² at 2.50–3.06 Å, La–Pd 33.8 per nm² at 2.87–3.41 Å", "structure": {"cell_A": [[0.0, 5.387, 0.0], [-8.781, 0.0, 0.0], [0.0, 0.0, 38.4]], "symbols": "Sr Pd Pd Pd Pd Pd Sr Pd Pd Pd Pd Pd Sr Pd Pd Pd Pd Pd Sr Pd Pd Pd Pd Pd Sr Pd Pd Pd Pd Pd Sr Pd Pd Pd Pd Pd La Ni Ni Ni La Ni La Ni Ni Ni La Ni La Ni Ni Ni La Ni La Ni Ni Ni La Ni La Ni Ni Ni La Ni La Ni Ni Ni La Ni", "substrate_atoms": 36, "positions_from_the_learned_potential_A": [[-4.39, 2.69, 6.69], [-2.2, 5.39, 6.55], [-4.39, 5.39, 8.1], [-2.19, 1.35, 8.87], [-2.19, 4.04, 8.87], [-4.39, 2.69, 9.69], [-4.39, 0.0, 11.21], [-2.2, 2.69, 11.2], [-4.39, 2.69, 12.75], [-2.2, 4.04, 13.52], [-2.2, 1.35, 13.52], [-4.39, 5.39, 14.32], [-4.4, 2.69, 15.85], [-2.07, 0.0, 15.84], [-4.4, 5.39, 17.14], [-2.27, 1.37, 18.12], [-2.27, 4.01, 18.11], [-3.38, 2.71, 20.12], [-8.78, 2.69, 6.69], [-6.59, 5.39, 6.55], [-8.78, 5.39, 8.1], [-6.58, 1.35, 8.87], [-6.58, 4.04, 8.87], [-8.78, 2.69, 9.69], [-8.78, 0.0, 11.21], [-6.59, 2.69, 11.2], [0.0, 2.69, 12.75], [-6.59, 4.04, 13.52], [-6.59, 1.35, 13.52], [-8.78, 5.39, 14.22], [-8.78, 2.69, 15.89], [-6.71, 5.39, 15.86], [-0.01, 5.37, 17.73], [-6.5, 1.4, 18.15], [-6.49, 3.98, 18.14], [-7.61, 5.36, 20.18], [-3.8, 2.81, 31.85], [-0.93, 3.98, 30.33], [-0.93, 1.42, 30.33], [-3.11, 0.01, 30.33], [-3.0, 2.67, 28.78], [-0.12, 2.68, 28.26], [-1.61, 5.37, 27.79], [-8.2, 1.33, 26.24], [-8.21, 4.03, 26.23], [-1.63, 2.68, 26.23], [-1.64, 5.38, 24.68], [-3.11, 2.68, 24.22], [-0.26, 2.68, 23.41], [-2.43, 1.34, 22.11], [-2.43, 4.03, 22.12], [-0.26, 5.38, 22.23], [-0.17, 2.67, 19.84], [-1.56, 5.37, 20.23], [-8.19, 0.12, 31.85], [-5.32, 1.28, 30.33], [-5.32, 4.12, 30.33], [-7.5, 2.7, 30.33], [-7.39, 5.37, 28.78], [-4.51, 5.37, 28.26], [-6.0, 2.67, 27.79], [-3.81, 4.02, 26.24], [-3.82, 1.33, 26.23], [-6.02, 5.37, 26.23], [-6.06, 2.67, 24.72], [-7.52, 5.37, 24.23], [-4.63, 5.37, 23.48], [-6.84, 4.02, 22.2], [-6.83, 1.34, 22.19], [-4.65, 2.67, 22.27], [-4.54, 0.01, 20.02], [-6.06, 2.7, 20.33]], "relaxed_positions_A": [[-4.39, 2.69, 6.69], [-2.2, 5.39, 6.55], [-4.39, 5.39, 8.1], [-2.19, 1.35, 8.87], [-2.19, 4.04, 8.87], [-4.39, 2.69, 9.69], [-4.39, 0.0, 11.21], [-2.2, 2.69, 11.2], [-4.39, 2.69, 12.75], [-2.2, 4.04, 13.52], [-2.2, 1.35, 13.52], [-4.39, 5.39, 14.29], [-4.38, 2.69, 15.85], [-2.07, 0.0, 15.84], [-4.38, 5.38, 17.16], [-2.26, 1.35, 18.13], [-2.26, 4.02, 18.12], [-3.38, 2.7, 20.14], [-8.78, 2.69, 6.69], [-6.59, 5.39, 6.55], [-8.78, 5.39, 8.1], [-6.58, 1.35, 8.87], [-6.58, 4.04, 8.87], [-8.78, 2.69, 9.69], [-8.78, 0.0, 11.21], [-6.59, 2.69, 11.2], [0.0, 2.69, 12.75], [-6.59, 4.04, 13.52], [-6.59, 1.35, 13.52], [-8.78, 5.39, 14.18], [-8.76, 2.69, 15.88], [-6.7, 5.39, 15.86], [0.01, 5.38, 17.75], [-6.48, 1.4, 18.16], [-6.48, 3.98, 18.15], [-7.61, 5.36, 20.19], [-3.83, 2.82, 31.91], [-0.96, 3.98, 30.39], [-0.96, 1.43, 30.39], [-3.13, 0.01, 30.39], [-3.03, 2.68, 28.84], [-0.15, 2.69, 28.32], [-1.63, 5.37, 27.85], [-8.23, 1.34, 26.3], [-8.23, 4.03, 26.29], [-1.65, 2.68, 26.29], [-1.65, 5.38, 24.72], [-3.13, 2.68, 24.26], [-0.26, 2.69, 23.44], [-2.45, 1.37, 22.15], [-2.45, 4.0, 22.16], [-0.26, 5.38, 22.24], [-0.18, 2.67, 19.82], [-1.63, 5.37, 20.29], [-8.22, 0.13, 31.91], [-5.35, 1.29, 30.39], [-5.35, 4.12, 30.39], [-7.52, 2.7, 30.39], [-7.42, 5.37, 28.84], [-4.54, 5.38, 28.32], [-6.03, 2.68, 27.85], [-3.84, 4.03, 26.3], [-3.84, 1.34, 26.29], [-6.05, 5.38, 26.29], [-6.06, 2.68, 24.75], [-7.53, 5.38, 24.27], [-4.62, 5.38, 23.52], [-6.85, 4.05, 22.24], [-6.85, 1.32, 22.23], [-4.66, 2.68, 22.29], [-4.56, 0.0, 20.03], [-6.13, 2.7, 20.38]], "largest_force_eV_per_A": 0.017}, "notes_on_the_results": {"warnings": ["The joined cell has rearranged, moving an atom of Pd in SrPd₅ by 3.2 Å, and another search could end elsewhere.", "The crystals have begun to react or mix, and the values include that. These atoms have lost at least half of their shortest bonds to their own crystal, and are bonded to the other: 1 Pd of SrPd₅ (from Pd to Ni).", "Alone, the slab of LaNi₂ has rearranged, moving an atom of La by 3.2 Å. Its bare levels are that slab's, and the work is measured against it.", "The joined cell is the search's own, and wasn't started again from the lower bare film, so it may not be the lowest. A lower one would have a higher work, and could have another line-up and dipole.", "The comparison with measurements had each search's own bare slabs and joined cell, so it doesn't test a work that is found this way."], "why_null": "Values of work_of_separation_J_per_m2 that aren't known to be sound are left out."}, "run_times": ["structure search with the learned potential PET-MAD and D3 (72 atoms): 222 s on 16 vCPUs (AMD EPYC).", "r²SCAN+rVV10 relaxation of a slab in our DFT code, 3 runs (36 to 72 atoms): 179 to 1,744 s each on 16 vCPUs (Intel Xeon).", "r²SCAN+rVV10 single point of a slab in our DFT code, 3 runs (36 to 72 atoms): 509 to 1,318 s each on 16 vCPUs (Intel Xeon).", "r²SCAN+rVV10 relaxation of a slab in our DFT code, 2 runs (36 to 72 atoms): 41 to 558 s each on 16 vCPUs (AMD EPYC, Intel Xeon).", "r²SCAN+rVV10 single point of a slab in our DFT code, 2 runs (36 to 72 atoms): 43 to 221 s each on 16 vCPUs (Intel Xeon).", "r²SCAN+rVV10 relaxation of the film that starts from the table's slab in our DFT code (36 atoms): 210 s on 16 vCPUs (Intel Xeon).", "r²SCAN+rVV10 single point of the film that starts from the table's slab in our DFT code (36 atoms): 267 s on 16 vCPUs (Intel Xeon)."]}